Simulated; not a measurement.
{"formula": "SrGeSe3", "space_group": "C2/m", "property": "dielectric response", "method": {"name": "r²SCAN perturbation theory for the field, and r²SCAN+rVV10 finite displacements for the vibrations, at 0 K", "program": "dft", "known_error": "In our tests against measurements, in r²SCAN, electronic permittivities of main-group and closed-shell compounds were typically 4% too high (65 crystals), and static ones under 20 were 4% off (85, mostly measured at room temperature)."}, "notes": ["In our tests on crystals that have gaps under 1.5 eV and no Pb or Bi, the electronic permittivity was up to 40% off.", "The indices and the reflectance, at normal incidence, hold well below the gap and above the vibrations, and the polarisability is by Clausius and Mossotti's relation. A single permittivity is a mean over directions, and the single index and the reflectance follow from the mean electronic permittivity. The principal indices are listed lowest first, and the birefringence is their spread.", "Tensors have x along a and y in the plane of a and b, and a Born tensor is that of the atom at its site's listed position, with a row for each direction of the field. An element's sites are numbered in the structure's order.", "The listed frequencies are harmonic, at Γ and transverse, with each degenerate set given once. Stability away from Γ wasn't calculated.", "The remaining notes are on the crystal's structure and ground state.", "The gap in r²SCAN+rVV10 is typically 20 to 30% too narrow, by our tests."], "structure": {"cell": {"a": 12.201, "b": 9.441, "c": 4.78, "beta": 92.18}, "sites": [["Sr", "4i", 0.2093, 0, 0.7664], ["Ge", "4g", 0, 0.3249, 0], ["Se", "4i", 0.3961, 0, 0.247], ["Se", "8j", 0.1356, 0.2067, 0.2558]], "relaxed_in": "r²SCAN+rVV10", "starting_structure": "a calculated one from the Alexandria database"}, "values": {"static_permittivity": 12.2, "electronic_permittivity": 6.37, "ionic_permittivity": 5.8, "refractive_index": 2.52, "principal_refractive_indices": [2.362, 2.537, 2.665], "birefringence": 0.303, "reflectance_below_the_gap": 0.187, "electronic_polarisability_Å3_per_formula_unit": 21.1, "static_permittivity_tensor": [[13.8, 0, 0.68], [0, 13.2, 0], [0.68, 0, 9.48]], "electronic_permittivity_tensor": [[6.75, 0, 0.64], [0, 6.44, 0], [0.64, 0, 5.93]], "born_charges_e": [{"site": "Sr", "mean": 2.79, "tensor": [[2.64, 0, 0.05], [0, 2.98, 0], [-0.11, 0, 2.73]]}, {"site": "Ge", "mean": 2.58, "tensor": [[2.7, 0, 0.68], [0, 3.07, 0], [0.79, 0, 1.96]]}, {"site": "Se1", "mean": -1.38, "tensor": [[-1.57, 0, 0.5], [0, -1.73, 0], [0.38, 0, -0.85]]}, {"site": "Se2", "mean": -1.99, "tensor": [[-1.89, 0.65, -0.61], [0.75, -2.16, 0.43], [-0.53, 0.27, -1.92]]}], "infrared_active_frequencies_cm-1": [64, 84, 88, 91, 99, 106, 126, 141, 210, 255, 265, 316], "permittivity_that_each_adds": [0.98, 0.3, 0.14, 0.31, 1.09, 1.35, 0.47, 0.25, 0.0, 0.45, 0.12, 0.33], "other_optical_frequencies_cm-1": [46, 65, 71, 80, 81, 106, 113, 117, 125, 142, 159, 217, 218, 293, 311], "highest_polar_longitudinal_frequency_cm-1": 339}, "ground_state": {"method": "r²SCAN+rVV10", "program": "dft", "energy_above_hull_meV_per_atom": 63, "magnetic_order": "none"}, "notes_on_the_results": {"notes": ["Of the 5.80 that the ions add to the mean permittivity, 1.35 comes from the vibration at 106 cm⁻¹ (kinetic energy 57% Se and 42% Sr), 1.09 from that at 99 cm⁻¹ (57% Se and 42% Sr) and 0.98 from that at 64 cm⁻¹ (80% Se and 17% Sr). The polar vibrations' mean frequency, weighted by what each adds and taken over inverse squares, is 96 cm⁻¹.", "The lowest optical vibration's kinetic energy is 90% Se, and the highest one's 65% Ge and 35% Se.", "The structure's symmetry forbids piezoelectricity."]}, "run_times": {"this_property": ["r²SCAN+rVV10 finite-difference Γ-point phonons with their ground state (10 atoms, 54 k-points): 1.8 min on 16 vCPUs (Intel Xeon).", "r²SCAN DFPT permittivity and Born charges with their ground state (10 atoms, 54 k-points, further k-points of its own for the field's response): 44 s on 16 vCPUs (Intel Xeon).", "Together these used 40 vCPU-minutes."]}}